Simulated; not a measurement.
{"formula": "Li4(BH4)(NH2)3", "space_group": "I2_13", "property": "electric field gradients and quadrupole couplings", "method": {"name": "r²SCAN", "program": "dft", "known_error": "In our tests on 74 crystals, 83 quadrupole couplings of various elements lay typically 10% from the measured ones, and within 25% four times in five, though small ones can be far off."}, "notes": ["The gradients are for atoms at rest. Vzz is the tensor's principal value of largest size. A coupling is the size of eQVzz/h, for the isotope's tabulated quadrupole moment Q (Stone, IAEA, INDC(NDS)-0833, 2021). A site's number counts its element's sites in the structure's order.", "Our tests had no ²H, and no ¹⁴N in a molecule. Where water or a CH₃, NH₃ or NH₄ group turns, a measured coupling is an average, and can be far smaller.", "The remaining notes are on the crystal's structure and ground state.", "The gap in r²SCAN is typically 20 to 30% too narrow, by our tests."], "caution": "Some of these results are doubtful; see the notes after them.", "values": {"sites": {"Li1": {"Vzz_1e21_V_per_m2": 0.146, "asymmetry": 0.0, "isotope": "7Li", "quadrupole_coupling_size_MHz": 0.141, "highest_NQR_line_MHz": 0.07}, "Li2": {"Vzz_1e21_V_per_m2": 0.105, "asymmetry": 0.13, "isotope": "7Li", "quadrupole_coupling_size_MHz": 0.102, "highest_NQR_line_MHz": 0.051}, "Li3": {"Vzz_1e21_V_per_m2": 0.23, "asymmetry": 0.31, "isotope": "7Li", "quadrupole_coupling_size_MHz": 0.219, "highest_NQR_line_MHz": 0.111}, "B": {"Vzz_1e21_V_per_m2": -0.063, "asymmetry": 0.0, "Vzz_axis": "along ⟨111⟩ (towards a neighbouring H)", "isotope": "11B", "quadrupole_coupling_size_MHz": 0.061, "highest_NQR_line_MHz": 0.031}, "N": {"Vzz_1e21_V_per_m2": -7.45, "asymmetry": 0.81, "isotope": "14N", "quadrupole_coupling_size_MHz": 3.68, "highest_NQR_line_MHz": 3.51}, "H1": {"Vzz_1e21_V_per_m2": 1.78, "asymmetry": 0.0, "isotope": "2H", "quadrupole_coupling_size_MHz": 0.123, "highest_NQR_line_MHz": 0.092}, "H2": {"Vzz_1e21_V_per_m2": 3.79, "asymmetry": 0.1, "isotope": "2H", "quadrupole_coupling_size_MHz": 0.262, "highest_NQR_line_MHz": 0.203}, "H3": {"Vzz_1e21_V_per_m2": 3.79, "asymmetry": 0.1, "isotope": "2H", "quadrupole_coupling_size_MHz": 0.262, "highest_NQR_line_MHz": 0.203}, "H4": {"Vzz_1e21_V_per_m2": 1.79, "asymmetry": 0.16, "isotope": "2H", "quadrupole_coupling_size_MHz": 0.124, "highest_NQR_line_MHz": 0.098}}}, "structure": {"cell": {"a": 10.472}, "sites": [["Li", "8a", 0.267, 0.267, 0.267], ["Li", "12b", 0.7304, 0, 0.25], ["Li", "12b", 0.9676, 0, 0.25], ["B", "8a", 0.1385, 0.1385, 0.1385], ["N", "24c", 0.1104, 0.3675, 0.8475], ["H", "8a", 0.0713, 0.0713, 0.0713], ["H", "24c", 0.0547, 0.4468, 0.8568], ["H", "24c", 0.0721, 0.3346, 0.3689], ["H", "24c", 0.1056, 0.1324, 0.2501]], "relaxed_in": "r²SCAN", "starting_structure": "a measured one from the Crystallography Open Database"}, "ground_state": {"method": "r²SCAN", "program": "dft", "energy_above_hull_meV_per_atom": 5, "magnetic_order": "none"}, "notes_on_the_results": {"notes": ["Among the atoms of B, Vzz lies along 4 different directions.", "By Löwdin's projections, B's p orbital along the axis of Vzz holds 1.00 electrons, and the two across it 0.96 each on average. These counts move charge from anions to cations, so they compare only between sites with like neighbours, and to about 0.03 electron. In our tests an imbalance of under 0.2 electron followed the gradient poorly.", "Where the asymmetry is near 1, Vzz's sign and axis say little.", "The remaining notes are on the crystal's structure and ground state.", "Its volume ends 6% smaller than in the measured structure from which it began, which is beyond the usual error."]}, "run_times": {"this_property": ["r²SCAN single point with electric field gradients (72 atoms, 4×4×4 k-mesh): 8 s on 16 vCPUs (AMD EPYC).", "r²SCAN single point (72 atoms, 4×4×4 k-mesh): 11 s on 16 vCPUs (AMD EPYC).", "Together these used 5.1 vCPU-minutes."]}}